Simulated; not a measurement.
{"series": "Knocking Hf, kicked with one shared ligand, off amorphous HfO₂ with 6.7 OH per nm², along the normal, after a modification (OH replaced by F)", "what_changes": "the coverage, and with it the site", "about": "These values are gathered from the members' own records, and the series may have further members that aren't given here. A pair of members is compared in the methods that have both. The methods disagree on it if two put it in opposite orders, each by more than any stated margin, and it's otherwise too close to tell if one is within that margin. Signs are counted likewise. A percentage is null where the mean size is within the margin. Agreement between methods doesn't show that they're right.", "quantities": [{"quantity": "the least kick that takes it off, in eV", "methods_and_checks": ["Molecular dynamics in r²SCAN in VASP, on few k-points, with each threshold found to within 3%. Where surfaces are compared, each has one site, chosen for its few bonds to the host, and beside a foreign atom if any is. It needn't be the easiest site. A group's atoms all get the same velocity, and the threshold for a recoil of just one of them could be quite different. A sample was searched again in other functionals. Three thresholds in r²SCAN were checked against electron-beam damage. A threshold's largest part is the energy to free an atom, which was checked by 24 elements' cohesive energies, without zero-point or spin–orbit terms. In r²SCAN those are a mean of 0.36 eV (6%) off, and the differences between elements 0.51 eV (25%), of which 94% have the right sign. The three thresholds meet the marks that were set beforehand, and those differences miss theirs, of 20%. Neither check has a surface of this sort, so it's unchecked."], "members": [{"member": "6 in the cell, or 5.0 per nm²: HfF from atom 72, with 6 bonds to Hf and O", "note": "HfF₂O leaves. Its own record lists doubts.", "r²SCAN": 26.0}, {"member": "8 in the cell, or 6.7 per nm²: HfF from atom 87, with 7 bonds to F, Hf and O", "note": "HfF₃O leaves. It probably has to squeeze past another atom. Its own record lists doubts.", "r²SCAN": 25.3}]}, {"quantity": "the frozen removal energy, in eV", "methods_and_checks": ["In VASP, on few k-points. The energy to take the kicked atoms far away with every atom frozen, theirs and the slab's, as single points on the r²SCAN structure. The slab and the free atoms are each neutral, and each the lowest that a few starting spins led to. The other methods start from r²SCAN's electronic states, and only rVV10 has long-range dispersion. Nothing relaxes, so it's more than a desorption energy. It can't be measured."], "members": [{"member": "6 in the cell, or 5.0 per nm²: HfF from atom 72, with 6 bonds to Hf and O", "note": "Its own record lists doubts.", "r²SCAN": 19.92, "r²SCAN+rVV10": 20.34, "PBEsol": 19.69, "RPBE": 17.26, "HSE06": 19.84}, {"member": "8 in the cell, or 6.7 per nm²: HfF from atom 87, with 7 bonds to F, Hf and O", "note": "Its own record lists doubts.", "r²SCAN": 21.75, "r²SCAN+rVV10": 22.13, "PBEsol": 21.36, "RPBE": 18.91, "HSE06": 21.65}], "agreement": {"margin": 0.1, "all methods": {"on_each_member's_sign": {"agree": 2, "disagree": 0}, "on_each_pair's_order": {"agree": 1, "disagree": 0}}, "r²SCAN+rVV10 against r²SCAN": {"on_each_member's_sign": {"agree": 2, "disagree": 0}, "on_each_pair's_order": {"agree": 1, "disagree": 0}, "mean_difference": 0.4, "mean_absolute_difference_as_percent_of_the_mean_size": 1.9, "mean_absolute_difference_in_changes_between_members_as_percent_of_their_mean_size": 2.2}, "PBEsol against r²SCAN": {"on_each_member's_sign": {"agree": 2, "disagree": 0}, "on_each_pair's_order": {"agree": 1, "disagree": 0}, "mean_difference": -0.31, "mean_absolute_difference_as_percent_of_the_mean_size": 1.5, "mean_absolute_difference_in_changes_between_members_as_percent_of_their_mean_size": 8.7}, "RPBE against r²SCAN": {"on_each_member's_sign": {"agree": 2, "disagree": 0}, "on_each_pair's_order": {"agree": 1, "disagree": 0}, "mean_difference": -2.75, "mean_absolute_difference_as_percent_of_the_mean_size": 13.2, "mean_absolute_difference_in_changes_between_members_as_percent_of_their_mean_size": 9.8}, "HSE06 against r²SCAN": {"on_each_member's_sign": {"agree": 2, "disagree": 0}, "on_each_pair's_order": {"agree": 1, "disagree": 0}, "mean_difference": -0.09, "mean_absolute_difference_as_percent_of_the_mean_size": 0.4, "mean_absolute_difference_in_changes_between_members_as_percent_of_their_mean_size": 1.1}}}]}